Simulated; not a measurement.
{"formula": "ScZn", "space_group": "Pm-3m", "property": "phonon spectrum", "method": {"name": "harmonic phonons by finite displacements in r²SCAN", "program": "Our DFT code for the forces and phonopy 4.13 for the interpolation, with our own scripts for the force constants and sums", "known_error": "In our tests on crystals that r²SCAN makes metals without moments, the entropy at 298 K was typically 2% from the measured one and at worst 13% too low (13 crystals), the highest optical frequency at Γ, without any longitudinal shift, typically 4% and at worst 14% (14), and the zone's boundary wasn't tested."}, "notes": ["The force constants are from frozen waves at 10 distinct wavevectors, on a superlattice that is at least 13 Å across.", "The electrons are smeared by 0.15 eV, which weakens any anomaly that comes from the Fermi surface.", "The sums over the modes are given whether or not the crystal survives to each temperature, and leave out anharmonicity, thermal expansion and the electrons' part.", "The k-points can move a metal's low modes far: in our tests a denser mesh raised one by half in one metal, and made a large imaginary one real in another.", "An instability that the Fermi surface causes between the calculated wavevectors could be missed, as could a weak one to a uniform strain.", "The Debye temperature is that of a Debye spectrum with the same mean frequency, and can lie far from the usual one, which rests on the sound waves.", "The dispersion's lines are in the reciprocal axes of the conventional cell, and run from Γ up to the wave that doubles the primitive cell. A point with * is interpolated, which is least sure for the lowest branches, and can make a real mode imaginary."], "values": {"has_imaginary_modes": false, "highest_frequency_cm-1": 252, "optical_frequencies_at_gamma_cm-1": [203, 203, 203], "frequencies_at_zone_boundary_cm-1": {"M": [55, 55, 110, 141, 252, 252], "R": [118, 118, 118, 227, 227, 227], "X": [120, 138, 138, 170, 170, 219]}, "dispersion_cm-1": {"(ζ, 0, 0)": {"ζ = 0": [0, 0, 0, 203, 203, 203], "ζ = 1/8*": [46, 46, 59, 200, 200, 206], "ζ = 1/4": [89, 89, 101, 191, 191, 213], "ζ = 3/8*": [117, 122, 122, 179, 179, 218], "ζ = 1/2": [120, 138, 138, 170, 170, 219]}, "(ζ, ζ, 0)": {"ζ = 0": [0, 0, 0, 203, 203, 203], "ζ = 1/8*": [39, 64, 95, 195, 196, 212], "ζ = 1/4": [61, 109, 132, 175, 197, 226], "ζ = 3/8*": [58, 91, 125, 145, 233, 241], "ζ = 1/2": [55, 55, 110, 141, 252, 252]}, "(ζ, ζ, ζ)": {"ζ = 0": [0, 0, 0, 203, 203, 203], "ζ = 1/8*": [61, 61, 115, 183, 209, 209], "ζ = 1/4": [103, 103, 114, 190, 218, 218], "ζ = 3/8*": [102, 118, 118, 217, 226, 226], "ζ = 1/2": [118, 118, 118, 227, 227, 227]}}, "density_of_states": {"bin_width_cm-1": 20, "percent_of_modes": [0, 0, 2, 11, 9, 11, 16, 4, 7, 10, 11, 17, 2]}, "mean_frequency_cm-1": 154, "mean_frequency_by_element_cm-1": {"Sc": 186, "Zn": 122}, "debye_temperature_of_the_mean_frequency_K": 295, "widest_gap_cm-1": 0, "zero_point_energy_meV_per_atom": 28.6, "vibrational_free_energy_meV_per_atom": {"50 K": 28, "100 K": 24, "200 K": 4, "298 K": -27, "600 K": -167, "1000 K": -411}, "vibrational_entropy_J_per_K_mol_atoms": {"50 K": 3.6, "100 K": 12.1, "200 K": 25.9, "298 K": 35.1, "600 K": 52.0, "1000 K": 64.7}, "isochoric_heat_capacity_J_per_K_mol_atoms": {"50 K": 7.8, "100 K": 16.7, "200 K": 22.3, "298 K": 23.7, "600 K": 24.6, "1000 K": 24.8}, "isochoric_specific_heat_at_298_K_J_per_g_K": 0.429, "mean_on_site_force_constant_N_per_m": {"Sc": 99, "Zn": 65}, "rms_displacement_along_one_axis_at_298_K_Å": {"Sc": 0.09, "Zn": 0.107}, "rms_displacement_along_one_axis_at_0_K_Å": {"Sc": 0.048, "Zn": 0.049}}, "structure": {"cell": {"a": 3.33}, "sites": [["Sc", "1a", 0, 0, 0], ["Zn", "1b", 0.5, 0.5, 0.5]], "relaxed_in": "r²SCAN", "starting_structure": "a measured one from the Crystallography Open Database"}, "ground_state": {"method": "r²SCAN", "program": "our DFT code", "energy_above_hull_meV_per_atom": 0, "magnetic_order": "none"}, "repeats": [{"of": "harmonic phonons", "report": ["VASP repeated the harmonic phonons with r²SCAN, on our DFT code's structure, at all its wavevectors.", "Stability of the harmonic phonons in r²SCAN: no mode is imaginary at the wavevectors that were calculated, and the interpolation finds none between them, though it can miss a weak instability to a uniform strain.", "At Γ the optical modes are at 203 (×3) cm⁻¹. The whole spectrum's top is 253 cm⁻¹.", "On the zone's boundary, where a wave doubles the cell, the lowest mode at each point is 56 cm⁻¹ at M, 118 cm⁻¹ at R and 120 cm⁻¹ at X. The softest has 82% of its kinetic energy on Zn and 18% on Sc. Zn moves furthest.", "The spectrum has no gap wider than 6 cm⁻¹.", "The mean frequency is 154 cm⁻¹. By element it is 187 for Sc and 122 for Zn. At 298 K the root-mean-square displacement along one axis is 0.090 Å for Sc and 0.106 Å for Zn.", "The zero-point energy is 28.7 meV per atom, and the vibrational free energy, with it, is −27 meV per atom at 298 K, −166 at 600 K and −410 at 1000 K. At 298 K the entropy is 35.0 and the heat capacity at constant volume 23.7 J/(K·mol of atoms), which is 95% of 3R. These leave out anharmonicity, thermal expansion and the electrons' part.", "For this check both codes moved the atoms by about 0.025 Å, and not the first run's 0.003, so our test by energy that the electrons kept their state is looser. VASP's energy at rest isn't tested, since the codes' energies can't be compared.", "VASP repeated the forces on our DFT code's structure."], "run_times": {"this_calculation": ["Our DFT code, r²SCAN single point, 11 runs: from 22 s (2 atoms, 6,912 k-points) to 86 s (8 atoms, 1,728 k-points) on 16 vCPUs (AMD EPYC), summing to 10 min.", "phonopy, phonon spectrum and thermal properties from given force constants (2 atoms): 2 s on 4 vCPUs (AMD EPYC)."]}}], "notes_on_the_results": {"notes": ["The zone's boundary is listed only where a wave doubles the cell. The softest mode there has 82% of its kinetic energy on Zn and 18% on Sc. Zn moves furthest.", "The spectrum has no gap wider than 6 cm⁻¹."]}, "run_times": {"this_property": ["Our DFT code, r²SCAN single point (2 atoms, 6,912 k-points): 7 s on 4 vCPUs (AMD EPYC).", "Our DFT code, r²SCAN single point, 11 runs: from 20 s (2 atoms, 6,912 k-points) to 2.6 min (8 atoms, 1,728 k-points) on 16 vCPUs, summing to 9.5 min.", "phonopy, phonon spectrum and thermal properties from given force constants (2 atoms): 2 s on 4 vCPUs (AMD EPYC).", "phonopy, phonon density of states from given force constants (2 atoms): 2 s on 4 vCPUs (AMD EPYC).", "phonopy, phonon dispersion from given force constants (2 atoms): 1 s on 4 vCPUs (AMD EPYC).", "Together these used 2.5 vCPU-hours."]}}